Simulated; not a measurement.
{"material": "bilayer FeBr₂", "family": "bilayers of layered halides, oxides and other crystals", "design": {"layer": "FeBr2"}, "joint": "bilayer FeBr₂", "method": "Two layers in vacuum, at 0 K, with their atoms and lattice relaxed in r²SCAN+rVV10 (PAW, 500 eV, and 700 eV for the lattice). They are also pressed up to 1.2 Å closer and relaxed again, and the lower minimum is kept. Stiffnesses are those between the layers' centres of mass, with each plane of atoms free to move as a whole, and that for shear is the mean of two directions. The parted layers keep the joint's lattice. Where a crystal has two unlike gaps that alternate, only one is calculated. What is given for one layer is the bottom one's, and the top one may differ. A gap under 0.05 eV is given as 0. None is given unless r²SCAN+rVV10's runs agree in each atom's moment and in the direct gap at the zone's centre, and HSE06 keeps the atoms' spins. The starting order of the spins was picked from collinear starts in one layer, in three cells of twice the area, by single points in r²SCAN+rVV10. It needn't be the lowest, or the real crystal's. Another order replaces parallel spins, and a larger cell the layer's own, only if it is over 10 meV lower for each magnetic atom. No other spin state of the atoms, noncollinear order, order between the layers, stacking or charge-density wave is sought. Each of the joint's relaxations and groups of single points begins with the DFT code's search for lower electronic states in that order of spins, and goes on from the state that it finds, as do the band gaps' runs. That state can order the d orbitals and lower the symmetry, and so distort the cell and split the shear modes, which needn't happen in the real bilayer. No other pattern of orbitals is compared, and spin–orbit coupling, which acts on the same orbitals, is left out. The band gaps weren't checked against measurements.", "check_against_measurements": {"summary": "The gap was compared with those of 43 bulk crystals (Crystallography Open Database), 36 of them with halogens outermost. On the 40 that gave a value it was 0.02 Å too wide on average, and 0.11 Å off in a change between two of them, against 1.0 Å for predicting none. Only three had gaps under 2 Å, which came out about 0.16 Å too narrow, and without them the error is 0.09 Å against 0.46. All but one had at most 8 atoms in a layer's cell, as only half of the list does. The comparison leaves out hydroxides, which are unchecked, and five layers with pnictogens outermost that had been compared earlier, one of which was 1.1 Å wider than its bulk crystal. The stiffnesses were compared with 13 crystals' each, nearly all from a bulk crystal's elastic constants or vibrations, which needn't be a bilayer's. A change in the shear stiffness was off by a factor of 2.3, against 2.7 for predicting none, and one in the normal stiffness by a factor of 2.6, which is no better than predicting none. Without that same pnictogen the factors are 1.5 and 1.9. The work of separation is unchecked.", "properties": {"gap between the layers": {"bar": "met", "least_change_taken_as_resolved": "0.35 Å"}}, "failed": {"normal stiffness": "an error in a change of 0.96 in the logarithm, against a bar of 0.25 and 0.88 for predicting no change"}}, "caution": "Some of these results are doubtful; see the notes after them.", "start": "The layers began as they lie in a measured crystal, of space group 164 (the Crystallography Open Database's entry 8101148; Zeitschrift für Kristallographie - New Crystal Structures 216, 510, 2001). Their gap began at 3.26 Å. Once relaxed, they were pressed 1.2 Å closer and relaxed again, which led to the same energy, within 0.002 J/m².", "spins": "The spins began parallel. In one layer as it began, parallel spins gave a lower energy than none, in r²SCAN+rVV10. The cell's moment is 8.00 μB.", "k_mesh": [17, 17], "values": {"normal_stiffness_GPa_per_nm": 43.5, "breathing_mode_per_cm": 28.7, "breathing_mode_share_of_rigid_motion": 1.0, "shear_stiffness_GPa_per_nm": 9.9, "shear_modes_per_cm": [13.4, 14.0], "gap_between_outermost_nuclei_angstrom": 3.26, "nearest_atoms": "Br–Br", "nearest_distance_angstrom": 3.9, "work_of_separation_J_per_m2": 0.21, "rigid_pull_angstrom_and_J_per_m2": [[-0.361, 0.0438], [-0.181, 0.0091], [-0.001, 0.0], [0.179, 0.0061], [0.359, 0.0202], [0.539, 0.038], [0.719, 0.0566], [0.899, 0.0746], [1.079, 0.091]], "one_layer_as_it_lies_in_the_joint": {"method": "HSE06 without spin–orbit coupling", "band_gap_eV": 3.05}, "bilayer": {"method": "HSE06 without spin–orbit coupling", "band_gap_eV": 3.06}}, "structure_before_relaxing": {"lattice_angstrom": [[3.776, 0.0, 0.0], [-1.888, 3.2701, 0.0], [0.0, 0.0, 25.92]], "symbols": ["Fe", "Br", "Br", "Fe", "Br", "Br"], "positions_angstrom": [[0.0, 0.0, 9.846], [1.888, 1.09, 8.364], [0.0, 2.18, 11.329], [0.0, 0.0, 16.074], [1.888, 1.09, 14.591], [0.0, 2.18, 17.556]], "layer": [0, 0, 0, 1, 1, 1]}, "structure": {"lattice_angstrom": [[3.7157, 0.0249, 0.0], [-1.8363, 3.2303, 0.0], [0.0, 0.0, 25.92]], "symbols": ["Fe", "Br", "Br", "Fe", "Br", "Br"], "positions_angstrom": [[-0.001, 0.001, 9.841], [1.864, 1.084, 8.35], [0.014, 2.172, 11.33], [0.001, 0.0, 16.08], [1.874, 1.098, 14.591], [0.006, 2.156, 17.571]], "layer": [0, 0, 0, 1, 1, 1]}, "notes_on_the_results": {"warnings": ["The band gaps are those of this static order of the spins, and the bilayer's can depend strongly on the order between its layers. r²SCAN and HSE06 can give ordered moments, and with them a gap, to a crystal that is really a metal."]}, "run_times": ["r²SCAN+rVV10 single points (3 atoms): 5 s on 4 vCPUs (AMD EPYC).", "r²SCAN+rVV10 single points (3 atoms): 7 s on 16 vCPUs (Intel Xeon).", "r²SCAN+rVV10 relaxation of the lattice in the DFT code, with a search for lower states, 2 runs (6 atoms): 1,429 to 2,167 s each on 8 vCPUs (Intel Xeon).", "r²SCAN+rVV10 relaxation, with a search for lower states, 3 runs (3 to 6 atoms): 98 to 594 s each on 8 vCPUs (AMD EPYC, Intel Xeon).", "r²SCAN+rVV10 single points, with a search for lower states, 13 runs (6 atoms): 206 to 1,243 s each on 8 vCPUs (AMD EPYC, Intel Xeon).", "r²SCAN+rVV10 and HSE06 band edges, 2 runs (3 to 6 atoms): 132 to 179 s each on 16 vCPUs (AMD EPYC, Intel Xeon)."]}